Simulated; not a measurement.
{"formula": "Ru", "space_group": "P6_3/mmc", "property": "the elastic constants, and the bulk, shear and Young's moduli", "method": {"name": "small strains, starting from the crystal as relaxed in revPBE+D3", "program": "our DFT code", "run_in": "revPBE+D3", "as_run": ["Our DFT code strained the relaxed crystal, in revPBE+D3."], "in_general": "The cell is strained slightly along each independent direction, its atoms are relaxed, and the elastic constants are read from the stresses, in the ground state's own method and magnetic order. The moduli are Hill's means for a dense polycrystal at 0 K. They say how a perfect crystal gives at first, and nothing of when it yields or breaks. Our DFT code, VASP or ABINIT gives the forces and stresses, and our own scripts fit the constants to them. Outside our DFT code they also relax the atoms, and they correct VASP's stress for its cutoff."}, "notes": ["Our DFT code strained the relaxed crystal, in revPBE+D3."], "structure": {"cell": {"a": 2.688, "c": 4.247}, "sites": [["Ru", "2c", "1/3", "2/3", 0.25]], "relaxed_in": "revPBE+D3", "starting_structure": "a measured one from the Crystallography Open Database"}, "values": {"bulk_modulus_in_GPa": 344, "shear_modulus_in_GPa": 221, "Young's_modulus_in_GPa": 545}, "notes_on_the_results": {"notes": ["Elastic constants in GPa (atoms relaxed under strains of about 2%, x along a and y in the plane of a and b): C₁₁ = 633, C₁₂ = 199, C₁₃ = 181, C₃₃ = 713, C₄₄ = 208.", "A polycrystal, by Hill's mean: bulk modulus 344 GPa, shear modulus 221 GPa, Young's modulus 545 GPa, Poisson's ratio 0.24."]}, "run_times": {"this_calculation": ["Our DFT code, revPBE+D3 relaxation in a fixed cell for the elastic constants, 2 runs (2 atoms, 17,100 k-points, 1 step): 4 to 6 s each on 4 vCPUs.", "Our DFT code, revPBE+D3 relaxation in a fixed cell for the elastic constants, 2 runs (2 atoms, 17,100 k-points, 3 steps): 30 to 38 s each on 16 vCPUs.", "Together these used 19 vCPU-minutes."]}}